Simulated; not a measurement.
{"formula": "K2AgCdBr6", "space_group": "P2_1/c", "property": "relaxed structure and formation energy", "method": {"name": "r²SCAN+rVV10", "program": "dft"}, "notes": ["DFT took every step of the relaxation. No distortion of lower symmetry was looked for, except any that an order of spins or orbitals brings, so the crystal may be unstable against one.", "The hull is built from a list of measured and predicted phases of these elements, in the same method. Most of those were relaxed by a learned potential and then loosely by DFT, which in a few left the potential's cell as it was.", "In our tests the cohesive energies of 22 transition metals missed by 0.4 eV per atom on average, and a compound carries its elements' errors in proportion.", "A label such as Br1 counts that element's sites, in the structure's order.", "The formation energy is relative to bcc K, fcc Ag, hcp Cd and solid Br₂.", "Our list of phases has no other structure of this formula, so none was compared.", "Its gap is called direct or indirect in the zone of the magnetic cell, which is twice as large as the crystal's primitive cell and folds its bands.", "r²SCAN+rVV10 can choose the wrong magnetic order, or give one to a crystal that really has none."], "caution": "Some of these results are doubtful; see the notes after them.", "structure": {"cell": {"a": 7.585, "b": 7.634, "c": 12.678, "beta": 125.15}, "sites": [["K", "4e", 0.2784, 0.074, 0.7544], ["Ag", "2a", 0, 0, 0], ["Cd", "2d", 0.5, 0, 0.5], ["Br", "4e", 0.1385, 0.0208, 0.2418], ["Br", "4e", 0.2345, 0.7097, 0.0481], ["Br", "4e", 0.3637, 0.2158, 0.0486]], "relaxed_in": "r²SCAN+rVV10", "before_relaxation": {"source": "a calculated one from the Alexandria database", "space_group": "P2_1/c", "cell": {"a": 7.864, "b": 7.753, "c": 12.936, "beta": 125.12}, "sites": [["K", "4e", 0.2702, 0.06, 0.7544], ["Ag", "2a", 0, 0, 0], ["Cd", "2d", 0.5, 0, 0.5], ["Br", "4e", 0.1453, 0.0247, 0.2411], ["Br", "4e", 0.2418, 0.7176, 0.0461], ["Br", "4e", 0.3566, 0.2241, 0.047]]}}, "values": {"formation_energy_eV_per_atom": -1.183, "energy_above_hull_meV_per_atom": 47, "cohesive_energy_eV_per_atom": 2.71, "band_gap_eV": 0.26, "gap_is_direct": false, "least_direct_gap_eV": 0.3, "density_g_per_cm3": 4.3, "volume_Å3_per_atom": 30.02, "magnetic_order": "antiferromagnetic", "kind_of_order_is_decided_in_this_method": true, "net_moment_μB_per_formula_unit": 0.0, "dimensions_of_bonding": 3, "is_polar": false, "nearest_neighbours_Å": {"Ag–Br": 2.61, "Cd–Br": 2.62, "K–Br": 3.24}, "neighbours": {"K": "8 Br at 3.24 to 3.71 Å", "Ag": "6 Br (2 at 2.61, 2 at 2.68 and 2 at 2.96 Å) [AgBr₆ octahedron, uneven bonds]", "Cd": "6 Br (2 at 2.62, 2 at 2.81 and 2 at 2.90 Å) [CdBr₆ octahedron, uneven bonds, angles 87 to 93°]", "Br1": "1 Ag at 2.61 Å, 1 Cd at 2.81 Å (Ag–Br–Cd 146°) and 2 K at 3.24 and 3.27 Å", "Br2": "1 Ag at 2.68 Å, 1 Cd at 2.90 Å (Ag–Br–Cd 149°) and 3 K (1 at 3.26, 1 at 3.46 and 1 at 3.71 Å)", "Br3": "1 Cd at 2.62 Å, 1 Ag at 2.96 Å and 3 K (1 at 3.27, 1 at 3.43 and 1 at 3.57 Å)"}, "lowest_mixture_of_other_formulas": [{"formula": "KAgBr3", "space_group": "Pnma", "share_of_atoms": 0.5, "formation_energy_eV_per_atom": -1.013, "structure_is_from": "Alexandria"}, {"formula": "KCdBr3", "space_group": "Pnma", "share_of_atoms": 0.5, "formation_energy_eV_per_atom": -1.446, "structure_is_by_analogy": true}], "energy_above_that_mixture_meV_per_atom": 47, "lower_form_from_a_second_start": {"space_group": "P2_1/c", "cell": {"a": 7.078, "b": 8.026, "c": 12.586, "beta": 123.32}, "sites": [["K", "4e", 0.295, 0.1028, 0.7527], ["Ag", "2a", 0, 0, 0], ["Cd", "2d", 0.5, 0, 0.5], ["Br", "4e", 0.1434, 0.0049, 0.2414], ["Br", "4e", 0.2373, 0.6715, 0.0446], ["Br", "4e", 0.3517, 0.1792, 0.0434]]}}, "notes_on_the_results": {"notes": ["Through its 6 Br, Ag shares corners with 6 Cd. Through its 6 Br, Cd shares corners with 6 Ag. That count leaves out K.", "Started from a learned potential's guess instead, DFT relaxes the crystal into another form, with space group P2_1/c and 29.87 Å³ per atom, which is 7 meV per atom lower, and which the energy above the hull doesn't count. That form is antiferromagnetic, with moments of up to 0.27 μB within atomic spheres.", "Neighbours in that form: K has 9 Br at 3.26 to 4.03 Å. Ag has 6 Br (2 at 2.62, 2 at 2.66 and 2 at 3.01 Å) [AgBr₆ octahedron, uneven bonds, angles 86 to 94°]. Cd has 6 Br (2 at 2.61, 2 at 2.82 and 2 at 2.94 Å) [CdBr₆ octahedron, uneven bonds, angles 87 to 93°]. Br1 has 1 Ag at 2.62 Å, 1 Cd at 2.82 Å (Ag–Br–Cd 150°) and 3 K (1 at 3.26, 1 at 3.30 and 1 at 4.03 Å). Br2 has 1 Cd at 2.61 Å, 1 Ag at 3.01 Å and 3 K (1 at 3.27, 1 at 3.39 and 1 at 3.61 Å). Br3 has 1 Ag at 2.66 Å, 1 Cd at 2.94 Å (Ag–Br–Cd 146°) and 3 K (1 at 3.30, 1 at 3.36 and 1 at 3.51 Å).", "The other values and the later notes are of the crystal, and not of that form.", "In r²SCAN+rVV10, a gap as narrow as this crystal's is often half the real one, or less."], "on_the_method": {"known_error": "On compounds with a large volume per atom in our tests, it missed measured formation enthalpies by 0.06 eV per atom and volumes by 1.7% on average. Its competing phases and elements may have used any of our builds. Put on one zero, their energies agreed within 0.13 meV per atom in nine of ten, but about one magnetic run in fifty ended in another state."}}, "run_times": {"relaxation_and_ground_state": ["The learned potential PET-MAD, first guess at the structure, which DFT may not use (20 atoms): 20 s on 4 vCPUs (AMD EPYC).", "r²SCAN+rVV10 single point, 23 runs: from 7 s (20 atoms, 36 k-points, light settings) to 2.6 min (40 atoms, 80 k-points, spin-polarised) on 16 vCPUs, summing to 14 min.", "r²SCAN+rVV10 relaxation, 3 runs (20 atoms, spin-polarised): from 31 s (24 k-points, 6 steps) to 86 s (72 k-points, 7 steps) on 16 vCPUs (Intel Xeon), summing to 2.5 min.", "r²SCAN+rVV10 single point with band energies, 3 runs (40 atoms, 80 k-points, spin-polarised): from 2.6 min (bands at 11 k-points) to 3.0 min (bands at 59 k-points) on 16 vCPUs (Intel Xeon), summing to 8.4 min.", "Together these used 6.7 vCPU-hours."]}}